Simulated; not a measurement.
{"formula": "SrPdAs", "space_group": "P-6m2", "property": "optical response and colour of a metal", "method": {"name": "r²SCAN", "program": "dft", "known_error": "In our tests on 21 metals, its reflectance near 633 nm missed the measured one by 4 percentage points in the median, but by 19 to 28 in copper, TiN and AuAl₂, and in an earlier test by 38 in VN."}, "notes": ["The spectrum is that of independent particles, without local fields or spin–orbit coupling. The free electrons' damping isn't calculated, but taken as 0.1 eV. The transitions between bands are smeared by 0.1 eV, and their lifetimes, which would smooth peaks and dips, are left out.", "The lowest plasmon is taken as the first energy at which ε₁ rises through zero with an ε₂ under 2, or under 5 if that zero is sharp. The strongest peak of energy loss can lie far higher. Over 8 eV ε₁ often grazes zero, so the plasmon can be many eV wide, and another zero could have counted. Its energy hasn't been tested against measurement."], "structure": {"cell": {"a": 4.287, "c": 13.393}, "sites": [["Sr", "1a", 0, 0, 0], ["Sr", "2g", 0, 0, 0.3338], ["Pd", "1d", "1/3", "2/3", 0.5], ["Pd", "2i", "2/3", "1/3", 0.1662], ["As", "1f", "2/3", "1/3", 0.5], ["As", "2h", "1/3", "2/3", 0.1668]], "relaxed_in": "r²SCAN", "starting_structure": "a calculated one from the Alexandria database"}, "values": {"unscreened_plasma_energy_of_free_electrons_eV": 4.63, "least_unscreened_plasma_energy_over_polarisations_eV": 0.62, "polarisation_of_plasmon_and_onset": "across c", "lowest_plasmon_eV": 12.43, "interband_onset_eV": null, "reflectance_percent": {"450 nm": 40, "550 nm": 45, "633 nm": 39, "650 nm": 37}, "permittivity_at_633_nm": {"ε1": 2.9, "ε2": 8.8}, "dip_in_reflectance": {"wavelength_nm": 690, "reflectance_percent": 32}, "interband_ε2": {"0.5 eV": 3.9, "0.75 eV": 4.6, "1 eV": 24, "1.25 eV": 4.7, "1.5 eV": 2.3, "2 eV": 8.7, "3 eV": 5.3, "5 eV": 5.4}, "colour_CIELAB": {"L*": 71, "a*": -2, "b*": 3, "C*": 4}, "sunlight_absorbed_by_an_opaque_piece_percent": 50, "daylight_through_a_10_nm_film_percent": 44, "width_of_hyperbolic_range_eV": 0.62, "absorption_of_a_small_sphere_in_water_um2_per_um3": {"400 to 700 nm": 27, "700 to 1350 nm": 8.6}, "mean_interband_ε2_from_800_to_2500_nm": 8.5}, "ground_state": {"method": "r²SCAN", "program": "dft", "energy_above_hull_meV_per_atom": 0, "magnetic_order": "none"}, "notes_on_the_results": {"notes": ["A reflectance is a flat surface's at normal incidence, and the colour is that of its mirror reflection in daylight. They and ε are means over polarisations. The film is free-standing, and the sunlight is AM1.5G. The sphere is far smaller than the wavelength, and a value for a range is a mean over photon energy. The dip is the lowest clear local minimum from 390 to 750 nm, and its place is only rough.", "The crystal is so anisotropic that the film is calculated from the whole tensor of ε, and not from its mean. The film's value is the daylight that passes through flat grains which are much wider than the wavelength, averaged over all their orientations, for unpolarised light that falls face on. A single crystal 10 nm thick would pass 40 to 49%, depending on its orientation. A film whose grains are far smaller than its thickness would pass 45%, by Bruggeman's effective medium. We haven't tested either model of the grains against a measured film, and grains of a size between them can give a value outside both.", "The free electrons' plasma energy is 4.63 eV (5.6 across c and 0.6 along c). The plasmon is given for light polarised across c, where the crystal conducts best. That polarisation's ε₁ first rises through zero at 1.78 eV, but with an ε₂ of 5.4 that is too damped to count as a plasmon. The lowest zero that is sharp, or has little loss, is the plasmon at 12.43 eV. By axis, the lowest plasmons are: none under 8 eV (a zero at 1.78 eV is too damped) across c and 4.59 eV (a zero at 0.60 eV is too damped) along c.", "Up to 8 eV, the mean ε₂ of the transitions between bands has local peaks of 25 at 1.0 eV, 8.6 at 2.0 eV and 7.2 at 4.3 eV. For light polarised across c, the ε₂ of the transitions between bands is already over 1 at 0.3 eV, the lowest energy that is looked at, so no onset is given. A clear window, in which it stays under 1 just above the plasmon, is looked for only where the plasmon lies under 5 eV.", "At 633 nm, by axis, ε is −0.35 + 11i across c and 9.5 + 4.6i along c. Depending on the polarisation, it reflects 44% across c and 29% along c, a contrast of 15 points.", "Between 0.5 and 5 eV, a small sphere of it in water absorbs with its most prominent peak at 3.10 eV, where its cross-section for each volume is 61 μm² per μm³ and ε is −2.1 + 3.4i for the polarisation that absorbs most. The sphere's plasmon needs ε₁ near −3.5 and a small ε₂.", "From 1.06 eV to 1.68 eV the crystal is hyperbolic: ε₁ is negative for one polarisation and positive for another, and in both larger in size than ε₂. The loss matters least at 1.36 eV, where ε is −17 + 4.9i across c and 9.9 + 0.71i along c. Its lower end is set by the negative ε₁, and just beyond it ε is −32 + 33i across c. Its upper end is set by the negative ε₁, and just beyond it ε is −3.4 + 3.7i across c."]}, "run_times": {"this_property": ["r²SCAN single point with independent-particle optics (9 atoms, 400 k-points, 156 bands, k·p interpolation between the k-points): 97 s on 4 vCPUs (AMD EPYC)."]}}